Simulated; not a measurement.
{"series": "Core levels of the products of the adsorption of SiMe3(OEt) on the metals, nitrides and oxides that meet in selective deposition", "what_changes": "the surface", "about": "These values are gathered from the members' own records, and the series may have further members that aren't given here. A pair of members is compared in the methods that have both. The methods disagree on it if two put it in opposite orders, each by more than any stated margin, and it's otherwise too close to tell if one is within that margin. Signs are counted likewise. A percentage is null where the mean size is within the margin. Agreement between methods doesn't show that they're right.", "quantities": [{"quantity": "Si 2p3/2 binding energy from the Fermi level, in eV", "methods_and_checks": ["Plane-wave PAW DFT in VASP 6.6.1, as the difference of total energies with and without a core hole, corrected on a surface for the hole's periodic images. Each functional takes the same structure, which r²SCAN+rVV10 in our DFT code relaxed, mostly from a learned potential's proposal. Each element's binding energies are tied to one measured line, so the functionals' agreement on their size shows little, and it's their changes between members that test them. The runs have a frozen core, and on our test molecules r²SCAN's 2p shifts of Al, Si, P and S were on average 6 to 7% larger than all-electron PySCF's, by up to 0.6 eV, and some metals' were off by as large a share or more. A small shift whose initial- and final-state parts nearly cancel can be off by a larger one. A member with unlike atoms of an element gives the sort that its note names. Unless the quantity names an element, that atom can be of another element from one member to the next, as the one that binds comes first. Outside metals each face has its own zero, its vacuum level, so a change of binding energy between faces includes that of their potentials, and spectra wouldn't show it as it stands. Members can differ in their site and coverage, and their own records have the known errors."], "members": [{"member": "bare Ru(0001)", "note": "2p3/2 of Si in C4H11OSi, bonded to O and 2 C, and to 2 Ru of the surface; its sort is unchecked against measurements", "r²SCAN": 99.87, "RPBE": 99.89, "PBEsol": 99.9}, {"member": "Mo(110), with half a layer of O in threefold hollows (2×1)", "note": "2p3/2 of Si in C3H9Si, bonded to 3 C, and to O of the surface; its sort is unchecked against measurements", "r²SCAN": 101.11, "RPBE": 101.12, "PBEsol": 101.05}], "agreement": {"margin": 0.1, "all methods": {"on_each_member's_sign": {"agree": 2, "disagree": 0}, "on_each_pair's_order": {"agree": 1, "disagree": 0}}, "RPBE against r²SCAN": {"on_each_member's_sign": {"agree": 2, "disagree": 0}, "on_each_pair's_order": {"agree": 1, "disagree": 0}, "mean_difference": 0.015, "mean_absolute_difference_as_percent_of_the_mean_size": 0.0, "mean_absolute_difference_in_changes_between_members_as_percent_of_their_mean_size": 0.8}, "PBEsol against r²SCAN": {"on_each_member's_sign": {"agree": 2, "disagree": 0}, "on_each_pair's_order": {"agree": 1, "disagree": 0}, "mean_difference": -0.015, "mean_absolute_difference_as_percent_of_the_mean_size": 0.0, "mean_absolute_difference_in_changes_between_members_as_percent_of_their_mean_size": 7.3}}}, {"quantity": "shift from free SiMe3(OEt)'s Si bonded to O and 3 C, in eV", "methods_and_checks": ["Plane-wave PAW DFT in VASP 6.6.1, as the difference of total energies with and without a core hole, corrected on a surface for the hole's periodic images. Each functional takes the same structure, which r²SCAN+rVV10 in our DFT code relaxed, mostly from a learned potential's proposal. Each element's binding energies are tied to one measured line, so the functionals' agreement on their size shows little, and it's their changes between members that test them. The runs have a frozen core, and on our test molecules r²SCAN's 2p shifts of Al, Si, P and S were on average 6 to 7% larger than all-electron PySCF's, by up to 0.6 eV, and some metals' were off by as large a share or more. A small shift whose initial- and final-state parts nearly cancel can be off by a larger one. A member with unlike atoms of an element gives the sort that its note names. Unless the quantity names an element, that atom can be of another element from one member to the next, as the one that binds comes first. Outside metals each face has its own zero, its vacuum level, so a change of binding energy between faces includes that of their potentials, and spectra wouldn't show it as it stands. Members can differ in their site and coverage, and their own records have the known errors."], "members": [{"member": "bare Ru(0001)", "note": "2p3/2 of Si in C4H11OSi, bonded to O and 2 C, and to 2 Ru of the surface; counted from free SiMe3(OEt)'s Si bonded to O and 3 C; its sort is unchecked against measurements", "r²SCAN": -1.33, "RPBE": -1.39, "PBEsol": -1.15}, {"member": "Mo(110), with half a layer of O in threefold hollows (2×1)", "note": "2p3/2 of Si in C3H9Si, bonded to 3 C, and to O of the surface; counted from free SiMe3(OEt)'s Si bonded to O and 3 C; its sort is unchecked against measurements", "r²SCAN": -0.04, "RPBE": -0.13, "PBEsol": -0.02}], "agreement": {"margin": 0.1, "all methods": {"on_each_member's_sign": {"agree": 1, "disagree": 0, "too_close_to_tell": 1}, "on_each_pair's_order": {"agree": 1, "disagree": 0}}, "RPBE against r²SCAN": {"on_each_member's_sign": {"agree": 1, "disagree": 0, "too_close_to_tell": 1}, "on_each_pair's_order": {"agree": 1, "disagree": 0}, "mean_difference": -0.075, "mean_absolute_difference_as_percent_of_the_mean_size": 10.9, "mean_absolute_difference_in_changes_between_members_as_percent_of_their_mean_size": 2.3}, "PBEsol against r²SCAN": {"on_each_member's_sign": {"agree": 1, "disagree": 0, "too_close_to_tell": 1}, "on_each_pair's_order": {"agree": 1, "disagree": 0}, "mean_difference": 0.1, "mean_absolute_difference_as_percent_of_the_mean_size": 14.6, "mean_absolute_difference_in_changes_between_members_as_percent_of_their_mean_size": 12.4}}}, {"quantity": "C 1s binding energy from the Fermi level, in eV", "methods_and_checks": ["Plane-wave PAW DFT in VASP 6.6.1, as the difference of total energies with and without a core hole, corrected on a surface for the hole's periodic images. Each functional takes the same structure, which r²SCAN+rVV10 in our DFT code relaxed, mostly from a learned potential's proposal. Each element's binding energies are tied to one measured line, so the functionals' agreement on their size shows little, and it's their changes between members that test them. The runs have a frozen core, and on our test molecules r²SCAN's 2p shifts of Al, Si, P and S were on average 6 to 7% larger than all-electron PySCF's, by up to 0.6 eV, and some metals' were off by as large a share or more. A small shift whose initial- and final-state parts nearly cancel can be off by a larger one. A member with unlike atoms of an element gives the sort that its note names. Unless the quantity names an element, that atom can be of another element from one member to the next, as the one that binds comes first. Outside metals each face has its own zero, its vacuum level, so a change of binding energy between faces includes that of their potentials, and spectra wouldn't show it as it stands. Members can differ in their site and coverage, and their own records have the known errors."], "members": [{"member": "bare Ru(0001)", "note": "1s of C in CH3, bonded to 3 H, and to 3 Ru of the surface; its sort is unchecked against measurements", "r²SCAN": 284.07, "RPBE": 284.14, "PBEsol": 284.2}, {"member": "Mo(110), with half a layer of O in threefold hollows (2×1)", "note": "1s of C in C2H5O, bonded to 2 H, O and C; its sort is unchecked against measurements", "r²SCAN": 286.22, "RPBE": 286.18, "PBEsol": 286.17}]}, {"quantity": "shift from free SiMe3(OEt)'s C bonded to 3 H and Si, in eV", "methods_and_checks": ["Plane-wave PAW DFT in VASP 6.6.1, as the difference of total energies with and without a core hole, corrected on a surface for the hole's periodic images. Each functional takes the same structure, which r²SCAN+rVV10 in our DFT code relaxed, mostly from a learned potential's proposal. Each element's binding energies are tied to one measured line, so the functionals' agreement on their size shows little, and it's their changes between members that test them. The runs have a frozen core, and on our test molecules r²SCAN's 2p shifts of Al, Si, P and S were on average 6 to 7% larger than all-electron PySCF's, by up to 0.6 eV, and some metals' were off by as large a share or more. A small shift whose initial- and final-state parts nearly cancel can be off by a larger one. A member with unlike atoms of an element gives the sort that its note names. Unless the quantity names an element, that atom can be of another element from one member to the next, as the one that binds comes first. Outside metals each face has its own zero, its vacuum level, so a change of binding energy between faces includes that of their potentials, and spectra wouldn't show it as it stands. Members can differ in their site and coverage, and their own records have the known errors."], "members": [{"member": "bare Ru(0001)", "note": "1s of C in CH3, bonded to 3 H, and to 3 Ru of the surface; counted from free SiMe3(OEt)'s C bonded to 3 H and Si; its sort is unchecked against measurements", "r²SCAN": -0.65, "RPBE": -0.72, "PBEsol": -0.44}, {"member": "Mo(110), with half a layer of O in threefold hollows (2×1)", "note": "1s of C in C3H9Si, bonded to 3 H and Si; counted from free SiMe3(OEt)'s C bonded to 3 H and Si; its sort is unchecked against measurements", "r²SCAN": -0.53, "RPBE": -0.6, "PBEsol": -0.52}], "agreement": {"margin": 0.1, "all methods": {"on_each_member's_sign": {"agree": 2, "disagree": 0}, "on_each_pair's_order": {"agree": 0, "disagree": 0, "too_close_to_tell": 1}}, "RPBE against r²SCAN": {"on_each_member's_sign": {"agree": 2, "disagree": 0}, "on_each_pair's_order": {"agree": 1, "disagree": 0}, "mean_difference": -0.07, "mean_absolute_difference_as_percent_of_the_mean_size": 11.9, "mean_absolute_difference_in_changes_between_members_as_percent_of_their_mean_size": 0.0}, "PBEsol against r²SCAN": {"on_each_member's_sign": {"agree": 2, "disagree": 0}, "on_each_pair's_order": {"agree": 0, "disagree": 0, "too_close_to_tell": 1}, "mean_difference": 0.11, "mean_absolute_difference_as_percent_of_the_mean_size": 18.6, "mean_absolute_difference_in_changes_between_members_as_percent_of_their_mean_size": 166.7}}}, {"quantity": "O 1s binding energy from the Fermi level, in eV", "methods_and_checks": ["Plane-wave PAW DFT in VASP 6.6.1, as the difference of total energies with and without a core hole, corrected on a surface for the hole's periodic images. Each functional takes the same structure, which r²SCAN+rVV10 in our DFT code relaxed, mostly from a learned potential's proposal. Each element's binding energies are tied to one measured line, so the functionals' agreement on their size shows little, and it's their changes between members that test them. The runs have a frozen core, and on our test molecules r²SCAN's 2p shifts of Al, Si, P and S were on average 6 to 7% larger than all-electron PySCF's, by up to 0.6 eV, and some metals' were off by as large a share or more. A small shift whose initial- and final-state parts nearly cancel can be off by a larger one. A member with unlike atoms of an element gives the sort that its note names. Unless the quantity names an element, that atom can be of another element from one member to the next, as the one that binds comes first. Outside metals each face has its own zero, its vacuum level, so a change of binding energy between faces includes that of their potentials, and spectra wouldn't show it as it stands. Members can differ in their site and coverage, and their own records have the known errors."], "members": [{"member": "bare Ru(0001)", "note": "1s of O in C4H11OSi, bonded to C and Si; its sort is unchecked against measurements", "r²SCAN": 531.3, "RPBE": 531.26, "PBEsol": 531.36}, {"member": "Mo(110), with half a layer of O in threefold hollows (2×1)", "note": "1s of O in C2H5O, bonded to C, and to 3 Mo of the surface; its sort is unchecked against measurements", "r²SCAN": 531.93, "RPBE": 531.96, "PBEsol": 532.16}], "agreement": {"margin": 0.1, "all methods": {"on_each_member's_sign": {"agree": 2, "disagree": 0}, "on_each_pair's_order": {"agree": 1, "disagree": 0}}, "RPBE against r²SCAN": {"on_each_member's_sign": {"agree": 2, "disagree": 0}, "on_each_pair's_order": {"agree": 1, "disagree": 0}, "mean_difference": -0.005, "mean_absolute_difference_as_percent_of_the_mean_size": 0.0, "mean_absolute_difference_in_changes_between_members_as_percent_of_their_mean_size": 11.1}, "PBEsol against r²SCAN": {"on_each_member's_sign": {"agree": 2, "disagree": 0}, "on_each_pair's_order": {"agree": 1, "disagree": 0}, "mean_difference": 0.145, "mean_absolute_difference_as_percent_of_the_mean_size": 0.0, "mean_absolute_difference_in_changes_between_members_as_percent_of_their_mean_size": 27.0}}}, {"quantity": "shift from free SiMe3(OEt)'s O bonded to C and Si, in eV", "methods_and_checks": ["Plane-wave PAW DFT in VASP 6.6.1, as the difference of total energies with and without a core hole, corrected on a surface for the hole's periodic images. Each functional takes the same structure, which r²SCAN+rVV10 in our DFT code relaxed, mostly from a learned potential's proposal. Each element's binding energies are tied to one measured line, so the functionals' agreement on their size shows little, and it's their changes between members that test them. The runs have a frozen core, and on our test molecules r²SCAN's 2p shifts of Al, Si, P and S were on average 6 to 7% larger than all-electron PySCF's, by up to 0.6 eV, and some metals' were off by as large a share or more. A small shift whose initial- and final-state parts nearly cancel can be off by a larger one. A member with unlike atoms of an element gives the sort that its note names. Unless the quantity names an element, that atom can be of another element from one member to the next, as the one that binds comes first. Outside metals each face has its own zero, its vacuum level, so a change of binding energy between faces includes that of their potentials, and spectra wouldn't show it as it stands. Members can differ in their site and coverage, and their own records have the known errors."], "members": [{"member": "bare Ru(0001)", "note": "1s of O in C4H11OSi, bonded to C and Si; counted from free SiMe3(OEt)'s O bonded to C and Si; its sort is unchecked against measurements", "r²SCAN": -0.99, "RPBE": -1.12, "PBEsol": -0.9}, {"member": "Mo(110), with half a layer of O in threefold hollows (2×1)", "note": "1s of O in C2H5O, bonded to C, and to 3 Mo of the surface; counted from free SiMe3(OEt)'s O bonded to C and Si; its sort is unchecked against measurements", "r²SCAN": -0.32, "RPBE": -0.39, "PBEsol": -0.12}], "agreement": {"margin": 0.1, "all methods": {"on_each_member's_sign": {"agree": 2, "disagree": 0}, "on_each_pair's_order": {"agree": 1, "disagree": 0}}, "RPBE against r²SCAN": {"on_each_member's_sign": {"agree": 2, "disagree": 0}, "on_each_pair's_order": {"agree": 1, "disagree": 0}, "mean_difference": -0.1, "mean_absolute_difference_as_percent_of_the_mean_size": 15.3, "mean_absolute_difference_in_changes_between_members_as_percent_of_their_mean_size": 9.0}, "PBEsol against r²SCAN": {"on_each_member's_sign": {"agree": 2, "disagree": 0}, "on_each_pair's_order": {"agree": 1, "disagree": 0}, "mean_difference": 0.145, "mean_absolute_difference_as_percent_of_the_mean_size": 22.1, "mean_absolute_difference_in_changes_between_members_as_percent_of_their_mean_size": 16.4}}}, {"quantity": "shift from free SiMe3(OEt)'s C bonded to 2 H, O and C, in eV", "methods_and_checks": ["Plane-wave PAW DFT in VASP 6.6.1, as the difference of total energies with and without a core hole, corrected on a surface for the hole's periodic images. Each functional takes the same structure, which r²SCAN+rVV10 in our DFT code relaxed, mostly from a learned potential's proposal. Each element's binding energies are tied to one measured line, so the functionals' agreement on their size shows little, and it's their changes between members that test them. The runs have a frozen core, and on our test molecules r²SCAN's 2p shifts of Al, Si, P and S were on average 6 to 7% larger than all-electron PySCF's, by up to 0.6 eV, and some metals' were off by as large a share or more. A small shift whose initial- and final-state parts nearly cancel can be off by a larger one. A member with unlike atoms of an element gives the sort that its note names. Unless the quantity names an element, that atom can be of another element from one member to the next, as the one that binds comes first. Outside metals each face has its own zero, its vacuum level, so a change of binding energy between faces includes that of their potentials, and spectra wouldn't show it as it stands. Members can differ in their site and coverage, and their own records have the known errors."], "members": [{"member": "bare Ru(0001)", "note": "1s of C in C4H11OSi, bonded to 2 H, O and C; counted from free SiMe3(OEt)'s C bonded to 2 H, O and C; its sort is unchecked against measurements", "r²SCAN": -1.27, "RPBE": -1.4, "PBEsol": -1.21}, {"member": "Mo(110), with half a layer of O in threefold hollows (2×1)", "note": "1s of C in C2H5O, bonded to 2 H, O and C; counted from free SiMe3(OEt)'s C bonded to 2 H, O and C; its sort is unchecked against measurements", "r²SCAN": -0.72, "RPBE": -0.83, "PBEsol": -0.69}], "agreement": {"margin": 0.1, "all methods": {"on_each_member's_sign": {"agree": 2, "disagree": 0}, "on_each_pair's_order": {"agree": 1, "disagree": 0}}, "RPBE against r²SCAN": {"on_each_member's_sign": {"agree": 2, "disagree": 0}, "on_each_pair's_order": {"agree": 1, "disagree": 0}, "mean_difference": -0.12, "mean_absolute_difference_as_percent_of_the_mean_size": 12.1, "mean_absolute_difference_in_changes_between_members_as_percent_of_their_mean_size": 3.6}, "PBEsol against r²SCAN": {"on_each_member's_sign": {"agree": 2, "disagree": 0}, "on_each_pair's_order": {"agree": 1, "disagree": 0}, "mean_difference": 0.045, "mean_absolute_difference_as_percent_of_the_mean_size": 4.5, "mean_absolute_difference_in_changes_between_members_as_percent_of_their_mean_size": 5.5}}}, {"quantity": "shift from free SiMe3(OEt)'s C bonded to 3 H and C, in eV", "methods_and_checks": ["Plane-wave PAW DFT in VASP 6.6.1, as the difference of total energies with and without a core hole, corrected on a surface for the hole's periodic images. Each functional takes the same structure, which r²SCAN+rVV10 in our DFT code relaxed, mostly from a learned potential's proposal. Each element's binding energies are tied to one measured line, so the functionals' agreement on their size shows little, and it's their changes between members that test them. The runs have a frozen core, and on our test molecules r²SCAN's 2p shifts of Al, Si, P and S were on average 6 to 7% larger than all-electron PySCF's, by up to 0.6 eV, and some metals' were off by as large a share or more. A small shift whose initial- and final-state parts nearly cancel can be off by a larger one. A member with unlike atoms of an element gives the sort that its note names. Unless the quantity names an element, that atom can be of another element from one member to the next, as the one that binds comes first. Outside metals each face has its own zero, its vacuum level, so a change of binding energy between faces includes that of their potentials, and spectra wouldn't show it as it stands. Members can differ in their site and coverage, and their own records have the known errors."], "members": [{"member": "bare Ru(0001)", "note": "1s of C in C4H11OSi, bonded to 3 H and C; counted from free SiMe3(OEt)'s C bonded to 3 H and C; its own record has a doubt; its sort is unchecked against measurements. With a hole in every cell the work function is under 2 eV, so the species probably draws too many electrons.", "r²SCAN": -0.59, "RPBE": -0.7, "PBEsol": -0.54}, {"member": "Mo(110), with half a layer of O in threefold hollows (2×1)", "note": "1s of C in C2H5O, bonded to 3 H and C; counted from free SiMe3(OEt)'s C bonded to 3 H and C; its sort is unchecked against measurements", "r²SCAN": -0.43, "RPBE": -0.52, "PBEsol": -0.42}], "agreement": {"margin": 0.1, "all methods": {"on_each_member's_sign": {"agree": 2, "disagree": 0}, "on_each_pair's_order": {"agree": 1, "disagree": 0}}, "RPBE against r²SCAN": {"on_each_member's_sign": {"agree": 2, "disagree": 0}, "on_each_pair's_order": {"agree": 1, "disagree": 0}, "mean_difference": -0.1, "mean_absolute_difference_as_percent_of_the_mean_size": 19.6, "mean_absolute_difference_in_changes_between_members_as_percent_of_their_mean_size": 12.5}, "PBEsol against r²SCAN": {"on_each_member's_sign": {"agree": 2, "disagree": 0}, "on_each_pair's_order": {"agree": 1, "disagree": 0}, "mean_difference": 0.03, "mean_absolute_difference_as_percent_of_the_mean_size": 5.9, "mean_absolute_difference_in_changes_between_members_as_percent_of_their_mean_size": 25.0}}}, {"quantity": "shift from the substrate's own line, of a surface atom that the species has changed, in eV", "methods_and_checks": ["Plane-wave PAW DFT in VASP 6.6.1, as the difference of total energies with and without a core hole, corrected on a surface for the hole's periodic images. Each functional takes the same structure, which r²SCAN+rVV10 in our DFT code relaxed, mostly from a learned potential's proposal. Each element's binding energies are tied to one measured line, so the functionals' agreement on their size shows little, and it's their changes between members that test them. The runs have a frozen core, and on our test molecules r²SCAN's 2p shifts of Al, Si, P and S were on average 6 to 7% larger than all-electron PySCF's, by up to 0.6 eV, and some metals' were off by as large a share or more. A small shift whose initial- and final-state parts nearly cancel can be off by a larger one. A member with unlike atoms of an element gives the sort that its note names. Unless the quantity names an element, that atom can be of another element from one member to the next, as the one that binds comes first. Outside metals each face has its own zero, its vacuum level, so a change of binding energy between faces includes that of their potentials, and spectra wouldn't show it as it stands. Members can differ in their site and coverage, and their own records have the known errors."], "members": [{"member": "bare Ru(0001)", "note": "3d5/2 of surface Ru bonded to 9 Ru, and to C of the species; its sort is unchecked against measurements", "r²SCAN": -0.27, "RPBE": -0.26, "PBEsol": -0.24}, {"member": "Mo(110), with half a layer of O in threefold hollows (2×1)", "note": "3d5/2 of surface Mo bonded to O and 10 Mo, and to O of the species; its sort is unchecked against measurements", "r²SCAN": 0.26, "RPBE": 0.21, "PBEsol": 0.21}], "agreement": {"margin": 0.1, "all methods": {"on_each_member's_sign": {"agree": 2, "disagree": 0}, "on_each_pair's_order": {"agree": 1, "disagree": 0}}, "RPBE against r²SCAN": {"on_each_member's_sign": {"agree": 2, "disagree": 0}, "on_each_pair's_order": {"agree": 1, "disagree": 0}, "mean_difference": -0.02, "mean_absolute_difference_as_percent_of_the_mean_size": 11.3, "mean_absolute_difference_in_changes_between_members_as_percent_of_their_mean_size": 11.3}, "PBEsol against r²SCAN": {"on_each_member's_sign": {"agree": 2, "disagree": 0}, "on_each_pair's_order": {"agree": 1, "disagree": 0}, "mean_difference": -0.01, "mean_absolute_difference_as_percent_of_the_mean_size": 15.1, "mean_absolute_difference_in_changes_between_members_as_percent_of_their_mean_size": 15.1}}}]}